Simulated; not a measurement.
{"formula": "AgNi2VSe4", "space_group": "P-42m", "property": "altermagnetism and spin splitting", "method": {"name": "r²SCAN", "program": "dft", "known_error": "Its classing of a given order agreed with a second analysis for all 137 antiferromagnets in our tests, so it is as sure as the calculated order and structure."}, "notes": ["The remaining notes are on the crystal's structure and ground state.", "Without a U, r²SCAN can turn an insulating sulfide or selenide with moments into a metal, as r²SCAN did GaV₄S₈ in our tests, though most such metals had no gap in HSE06 either.", "r²SCAN can give a metal moments that are too large, or that the real one lacks, and can choose the wrong order."], "structure": {"cell": {"a": 5.559, "c": 5.961}, "sites": [["Ag", "1a", 0, 0, 0], ["Ni", "2f", 0.5, 0, 0.5], ["V", "1c", 0, 0, 0.5], ["Se", "4n", 0.2532, 0.2532, 0.289]], "relaxed_in": "r²SCAN", "starting_structure": "a calculated one from the Open Quantum Materials Database"}, "values": {"is_altermagnet": false, "largest_spin_moment_within_a_sphere_μB": 0.76}, "ground_state": {"method": "r²SCAN", "program": "dft", "energy_above_hull_meV_per_atom": 32, "magnetic_order": "antiferromagnetic"}, "notes_on_the_results": {"notes": ["In the calculated order, spins are parallel out to 5.56 Å, and opposed in all of the Ni–Ni pairs at 5.96 Å and in all at 7.14 Å. The real crystal's pattern can be another.", "It isn't an altermagnet, since a translation takes one spin's atoms to the other's, which makes the two spins' bands the same at every k-point. None of the orders that were searched is one."]}}